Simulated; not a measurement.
{"formula": "Sr4CuFe3O12", "space_group": "Im-3m", "property": "plasma frequency and Fermi velocity", "method": {"name": "r²SCAN+U (U = 3 eV on Cu and 2.5 eV on Fe)", "program": "The DFT code and BoltzTraP2 26.3.1", "known_error": "In our tests on 28 metals, its plasma frequencies missed the measured ones by 13% in the median and were mostly too high, most of all in the magnets Fe and FeSn, at 1.7 and 2.6 times the measured."}, "notes": ["BoltzTraP2 interpolated the bands from 104 irreducible k-points. The sums over the Fermi surface are at 300 K, without spin–orbit coupling. The plasma frequency is Drude's, unscreened. All electrons are taken to have one mean free path λ, which isn't calculated. Correlations that make electrons heavier are left out.", "These figures depend on the U, and this method can leave a real Mott insulator metallic.", "These are the figures of the magnetic order that is given, and can change much with that order.", "The remaining notes are on the crystal's structure and ground state.", "r²SCAN+U can choose the wrong magnetic order, or give one to a crystal that really has none."], "caution": "The crystal's structure or ground state is in some doubt; see the notes after the results.", "values": {"plasma_frequency_eV": 3.2, "rms_fermi_velocity_1e5_m_per_s": 3.63, "resistivity_times_mean_free_path_1e-16_ohm_m2": 22.1, "spin_polarisation_of_current_percent": 71}, "structure": {"cell": {"a": 7.696}, "sites": [["Sr", "8c", 0.25, 0.25, 0.25], ["Cu", "2a", 0, 0, 0], ["Fe", "6b", 0, 0.5, 0.5], ["O", "12d", 0.25, 0, 0.5], ["O", "12e", 0.2587, 0, 0]], "relaxed_in": "r²SCAN+U (U = 3 eV on Cu and 2.5 eV on Fe)", "starting_structure": "a calculated one from the Alexandria database"}, "ground_state": {"method": "r²SCAN+U", "program": "dft", "energy_above_hull_meV_per_atom": 41, "magnetic_order": "ferrimagnetic"}, "notes_on_the_results": {"notes": ["The mean plasma frequency is 2.96 eV for the majority spin and 1.21 eV for the minority spin, which add in squares. In these sums the two spins have 0.10 and 0.24 states per eV and atom, with root-mean-square velocities of 6.30 and 1.63 × 10⁵ m/s. With one relaxation time, the current's spin polarisation is 71%, in favour of the majority spin.", "The remaining notes are on the crystal's structure and ground state.", "The crystal comes out as a metal with its U, which suits insulators: a U favours moments, and an order of charges or orbitals that would open a gap can be missed."]}, "run_times": {"this_property": ["r²SCAN+U single point with band energies, 5 runs (20 atoms, 8×8×8 k-mesh, spin-polarised): from 14 s (bands at 20 k-points) to 73 s (bands at 320 k-points) on 16 vCPUs (AMD EPYC), summing to 3.1 min.", "BoltzTraP2, band interpolation and Boltzmann transport, 3 runs (20 atoms): from 5 s (14 bands, 47 irreducible k-points) to 8 s (14 bands, 104 irreducible k-points) on 4 vCPUs (AMD EPYC), summing to 19 s.", "Together these used 51 vCPU-minutes."]}}